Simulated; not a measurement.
{"formula": "Sc3Fe7Cu2", "space_group": "R-3m", "property": "relaxed structure and formation energy", "method": {"name": "r²SCAN", "program": "dft", "known_error": "On magnetic metals in our tests, it missed measured formation enthalpies by 0.08 eV per atom and volumes by 2% on average. Its competing phases and elements may have used any of our builds. Put on one zero, their energies agreed within 0.13 meV per atom in nine of ten, but about one magnetic run in fifty ended in another state."}, "notes": ["A learned potential took the relaxation's first steps, and DFT finished it. No distortion of lower symmetry was looked for, except any that an order of spins or orbitals brings, so the crystal may be unstable against one.", "The hull is built from a list of measured and predicted phases of these elements, in the same method. Most of those were relaxed by a learned potential and then loosely by DFT, which in a few left the potential's cell as it was.", "In our tests the cohesive energies of 22 transition metals missed by 0.4 eV per atom on average, and a compound carries its elements' errors in proportion.", "The states at the Fermi level are averaged over about 0.1 eV.", "A label such as Sc1 counts that element's sites, in the structure's order.", "The formation energy is relative to hcp Sc (ferromagnetic in r²SCAN, unlike the real metal; the moments lower that metal by about 40 meV per Sc atom), ferromagnetic bcc Fe and fcc Cu.", "Our list of phases has no other structure of this formula, so none was compared.", "r²SCAN puts the magnetic metals Cr, Fe and Co too low in energy beside many of their compounds, so one that has been made can seem unstable, most of all where that element is among its competing phases. In our tests, the formation energies of CoSb, Co₂P, Zr₂Co, HfCo₂, FeGe, FeSi and Cr₃Si lay about 0.1 to 0.2 eV per atom above measured ones, but those of Pt's alloys with Cr or Fe (CrPt₃, FePt, FePt₃ and Fe₃Pt) lay about as far below.", "r²SCAN can give a metal moments that are too large, or that the real one lacks, and can choose the wrong order."], "structure": {"cell": {"a": 4.93, "c": 24.416}, "sites": [["Sc", "3a", 0, 0, 0], ["Sc", "6c", 0, 0, 0.1424], ["Fe", "3b", 0, 0, 0.5], ["Fe", "18h", 0.1662, 0.8338, 0.2488], ["Cu", "6c", 0, 0, 0.333]], "relaxed_in": "r²SCAN", "before_relaxation": {"source": "a calculated one from the Alexandria database", "space_group": "R-3m", "cell": {"a": 4.885, "c": 24.296}, "sites": [["Sc", "3a", 0, 0, 0], ["Sc", "6c", 0, 0, 0.1419], ["Fe", "3b", 0, 0, 0.5], ["Fe", "18h", 0.1648, 0.8352, 0.2484], ["Cu", "6c", 0, 0, 0.3337]]}}, "values": {"formation_energy_eV_per_atom": -0.07, "energy_above_hull_meV_per_atom": 78, "cohesive_energy_eV_per_atom": 4.45, "band_gap_eV": 0.0, "states_at_fermi_level_per_eV_per_atom": 0.79, "unenhanced_sommerfeld_coefficient_mJ_per_K2_per_mol_of_atoms": 1.87, "density_g_per_cm3": 6.33, "volume_Å3_per_atom": 14.28, "magnetic_order": "ferrimagnetic", "kind_of_order_is_decided_in_this_method": true, "net_moment_μB_per_formula_unit": 14.58, "dimensions_of_bonding": 3, "is_polar": false, "nearest_neighbours_Å": {"Fe–Fe": 2.46, "Fe–Cu": 2.5, "Sc–Fe": 2.84, "Sc–Cu": 2.85}, "neighbours": {"Sc1": "6 Cu at 2.85 Å, 12 Fe at 3.22 Å and 2 Sc at 3.48 Å", "Sc2": "12 Fe (6 at 2.84, 3 at 2.91 and 3 at 2.96 Å) and 4 Sc (3 at 3.08 and 1 at 3.48 Å)", "Fe1": "6 Fe at 2.46 Å and 6 Sc at 2.91 Å [icosahedron]", "Fe2": "5 Fe (3 at 2.46 and 2 at 2.47 Å), 2 Cu at 2.50 and 2.52 Å and 5 Sc (2 at 2.84, 1 at 2.96 and 2 at 3.22 Å) [icosahedron]", "Cu": "6 Fe (3 at 2.50 and 3 at 2.52 Å), 3 Sc at 2.85 Å and 3 Cu at 2.85 Å"}, "lowest_mixture_of_other_formulas": [{"formula": "Sc6Fe23", "space_group": "Fm-3m", "share_of_atoms": 0.471, "formation_energy_eV_per_atom": -0.105, "structure_is_by_analogy": true}, {"formula": "ScFe2", "space_group": "Fd-3m", "share_of_atoms": 0.315, "formation_energy_eV_per_atom": -0.164, "structure_is_from": "the Materials Project"}, {"formula": "Sc2Cu7", "space_group": "C2/m", "share_of_atoms": 0.214, "formation_energy_eV_per_atom": -0.219, "structure_is_from": "our own calculations"}], "energy_above_that_mixture_meV_per_atom": 78}, "run_times": {"relaxation_and_ground_state": ["The learned potential PET-OMat, first guess at the structure, which DFT may not use (12 atoms): 11 s on 4 vCPUs (AMD EPYC).", "r²SCAN single point, 2 runs (12 atoms, spin-polarised): 20 s (64 k-points) and 34 s (256 k-points, light settings) on 4 vCPUs (AMD EPYC).", "r²SCAN relaxation, 4 runs (spin-polarised): from 18 s (12 atoms, 256 k-points, 6 steps) to 3.9 min (48 atoms, 64 k-points, 6 steps) on 16 vCPUs (Intel Xeon), summing to 7.9 min.", "r²SCAN single point, 4 runs (12 atoms, 256 k-points, light settings): from 8 s to 21 s (spin-polarised) on 4 vCPUs (AMD EPYC), summing to 60 s.", "r²SCAN single point, 12 runs (spin-polarised): from 15 s (12 atoms, 512 k-points) to 2.5 min (24 atoms, 270 k-points) on 16 vCPUs, summing to 13 min.", "r²SCAN single point with band energies (12 atoms, 512 k-points, bands at 150 k-points, spin-polarised): 57 s on 16 vCPUs (Intel Xeon).", "Together these used 6.0 vCPU-hours."]}}